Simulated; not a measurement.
{"formula": "ZnGa2SiAs4", "space_group": "I-42m", "property": "Seebeck coefficient against doping and temperature", "of": {"carriers": "holes"}, "method": {"name": "Boltzmann equation at a constant relaxation time, on r²SCAN's bands with spin–orbit coupling", "program": "The DFT code and BoltzTraP2 26.3.1"}, "notes": ["BoltzTraP2 interpolated the bands from 274 k-points that symmetry leaves distinct, and misses further points near the edges by about 1 meV.", "Each mass is that of one parabolic band with as many holes and the same conductivity or Seebeck coefficient.", "The values without an axis are for grains of all orientations side by side.", "While one sign of carrier conducts, the coefficient depends on how the relaxation time changes with energy, and not on its length. The second set of values has scattering in proportion to the density of states, which in doped crystals missed measurements by more, nearly always falling short, and sometimes had the wrong sign.", "Doping only moves the Fermi level in the static crystal's bands, which is crude at 10²¹ per cm³. Phonon drag and polarons are left out, and whether the crystal can be so doped or so heated isn't calculated.", "The remaining notes are on the crystal's structure and ground state.", "The gap in r²SCAN is typically 20 to 30% too narrow, by our tests."], "caution": "Some of these results are doubtful; see the notes after them.", "values": {"net_doping_per_cm3": [1e+18, 1e+19, 1e+20, 1e+21], "seebeck_coefficient_microvolt_per_K": {"300 K": [435, 251, 109, 41], "600 K": [564, 369, 194, 79], "900 K": [637, 442, 256, 112]}, "seebeck_coefficient_with_scattering_by_density_of_states_microvolt_per_K": {"300 K": [316, 151, 53, 18], "600 K": [456, 265, 112, 34], "900 K": [528, 339, 163, 51]}, "seebeck_coefficient_by_axis_microvolt_per_K": {"a": {"300 K": [442, 255, 108, 41], "600 K": [564, 369, 193, 79], "900 K": [636, 442, 255, 112]}, "c": {"300 K": [422, 244, 112, 41], "600 K": [563, 369, 195, 78], "900 K": [638, 443, 256, 112]}}, "conductivity_over_relaxation_time_1e18_per_ohm_m_s": {"300 K": [0.068, 0.66, 6.1, 52], "600 K": [0.061, 0.61, 5.8, 52], "900 K": [0.057, 0.57, 5.6, 50]}, "conductivity_over_relaxation_time_by_axis_1e18_per_ohm_m_s": {"a": {"300 K": [0.064, 0.64, 6.0, 51], "600 K": [0.059, 0.59, 5.7, 50], "900 K": [0.056, 0.55, 5.4, 49]}, "c": {"300 K": [0.075, 0.7, 6.3, 56], "600 K": [0.064, 0.64, 6.1, 55], "900 K": [0.06, 0.6, 5.9, 53]}}, "undoped_seebeck_coefficient_microvolt_per_K": {"600 K": -507, "900 K": -327}, "undoped_seebeck_coefficient_with_scattering_by_density_of_states_microvolt_per_K": {"600 K": -838, "900 K": -568}, "undoped_seebeck_coefficient_by_axis_microvolt_per_K": {"a": {"600 K": -541, "900 K": -362}, "c": {"600 K": -434, "900 K": -249}}, "undoped_conductivity_over_relaxation_time_1e18_per_ohm_m_s": {"600 K": 4.2e-05, "900 K": 0.0043}, "undoped_conductivity_over_relaxation_time_by_axis_1e18_per_ohm_m_s": {"a": {"600 K": 4.3e-05, "900 K": 0.0045}, "c": {"600 K": 4e-05, "900 K": 0.004}}, "undoped_carriers_of_each_sign_per_cm3": {"600 K": 190000000000000.0, "900 K": 2.2e+16}, "fermi_level_below_the_valence_band_top_eV": {"300 K": [-0.05, 0.01, 0.12, 0.36], "600 K": [-0.18, -0.06, 0.08, 0.35], "900 K": [-0.34, -0.16, 0.03, 0.33]}, "conductivity_mass_in_electron_masses": {"300 K": [0.42, 0.43, 0.46, 0.54], "600 K": [0.46, 0.47, 0.48, 0.55], "900 K": [0.49, 0.5, 0.51, 0.56]}, "seebeck_mass_in_electron_masses": {"300 K": [0.63, 0.69, 0.86, 1.4], "600 K": [0.86, 0.88, 0.98, 1.4], "900 K": [1.0, 1.0, 1.1, 1.4]}, "highest_power_factor_over_relaxation_time_1e10_W_per_m_K2_s": {"300 K": 9.0, "600 K": 32, "900 K": 62}, "doping_at_that_power_factor_per_cm3": {"300 K": 9e+20, "600 K": 9e+20, "900 K": 1e+21}, "seebeck_coefficient_at_that_power_factor_microvolt_per_K": {"300 K": 44, "600 K": 82, "900 K": 112}, "with_a_coefficient_of_at_least_100_microvolt_per_K": {"highest_power_factor_over_relaxation_time_1e10_W_per_m_K2_s": {"300 K": 7.4, "600 K": 31}, "doping_at_that_power_factor_per_cm3": {"300 K": 1e+20, "600 K": 6e+20}, "seebeck_coefficient_at_that_power_factor_microvolt_per_K": {"300 K": 101, "600 K": 102}}, "gap_of_these_bands_eV": 1.2}, "structure": {"cell": {"a": 5.637, "c": 11.126}, "sites": [["Zn", "2a", 0, 0, 0], ["Ga", "4d", 0, 0.5, 0.25], ["Si", "2b", 0, 0, 0.5], ["As", "8i", 0.2435, 0.2435, 0.3781]], "relaxed_in": "r²SCAN", "starting_structure": "a calculated one from the Alexandria database"}, "ground_state": {"method": "r²SCAN", "program": "dft", "energy_above_hull_meV_per_atom": 1, "magnetic_order": "none"}, "notes_on_the_results": {"notes": ["The bands have a gap of 1.20 eV, against a gap of 1.28 eV without spin–orbit coupling.", "Within 0.3 eV of their top, the valence bands have maxima at Γ (one valley) and at Γ (one valley, 0.04 eV lower).", "The undoped values hang on the gap, and the coefficient above all on the assumption that electrons and holes have the same relaxation time. At 600 and 900 K they hold only for a perfect crystal, since a real one's defects can outnumber so few carriers. At 600 K the coefficient can be tens of μV/K off, since the sums count no state over 18 kT from the Fermi level. At 300 K the gap is too wide for the sums to give them.", "The highest power factor is sought among the dopings of 10¹⁷ to 10²¹ per cm³ that give the coefficient the carriers' own sign, and leave the Fermi level within 0.5 eV of the gap. At 900 K it is still rising at one of those limits. At 300 and 600 K its coefficient is under 100 μV/K in size, so the carriers' own conduction of heat would leave a poor thermoelectric."], "on_the_method": {"known_error": "In our only tests with gaps over 1 eV in r²SCAN, on three oxides and TiCoSb, whose gaps reach 2.2 eV, it fell short of all 14 measured coefficients, typically by a third."}}, "run_times": {"this_property": ["r²SCAN+SOC single point with band energies, 4 runs (8 atoms, 75 k-points): from 15 s (bands at 30 k-points) to 36 s (bands at 119 k-points) on 16 vCPUs (AMD EPYC), summing to 90 s.", "BoltzTraP2, band interpolation and Boltzmann transport (8 atoms, 16 bands, 274 irreducible k-points): 12 s on 4 vCPUs (AMD EPYC).", "BoltzTraP2, band interpolation and search for valleys (8 atoms, 16 bands, 274 irreducible k-points): 13 s on 4 vCPUs (AMD EPYC).", "Together these used 26 vCPU-minutes."]}}